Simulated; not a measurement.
{"formula": "Ca3Mn2W2O12", "space_group": "P1", "property": "altermagnetism and spin splitting", "method": {"name": "r²SCAN+U (U = 1.7 eV on Mn and 3 eV on W)", "program": "dft", "known_error": "Its classing of a given order agreed with a second analysis for all 137 antiferromagnets in our tests, so it is as sure as the calculated order and structure."}, "notes": ["These values belong to the calculated collinear order, which may well not be the real one, and another order would have others.", "The values leave out spin–orbit coupling.", "The remaining notes are on the crystal's structure and ground state.", "In our tests on oxides, the gap in r²SCAN with a U missed measured ones by 0.5 eV on average, and was about as often too wide as too narrow.", "r²SCAN+U can choose the wrong magnetic order, or give one to a crystal that really has none."], "caution": "The crystal's structure or ground state is in some doubt; see the notes after the results.", "structure": {"cell": {"a": 5.436, "b": 5.552, "c": 7.507, "alpha": 89.34, "beta": 89.68, "gamma": 85.73}, "sites": [["Ca", "1a", 0, 0, 0], ["Ca", "1a", 0.0018, 0.0974, 0.4964], ["Ca", "1a", 0.5217, 0.4954, 0.0015], ["Mn", "1a", 0.0091, 0.5462, 0.2476], ["Mn", "1a", 0.5012, 0.0355, 0.7529], ["W", "1a", 0.0083, 0.549, 0.7375], ["W", "1a", 0.5019, 0.0348, 0.2619], ["O", "1a", 0.0946, 0.5654, 0.0016], ["O", "1a", 0.1717, 0.836, 0.7177], ["O", "1a", 0.2196, 0.8625, 0.2813], ["O", "1a", 0.2858, 0.3212, 0.2893], ["O", "1a", 0.2848, 0.3298, 0.7121], ["O", "1a", 0.4244, 0.0702, 0.9995], ["O", "1a", 0.5845, 0.0178, 0.5021], ["O", "1a", 0.7163, 0.7608, 0.8071], ["O", "1a", 0.7171, 0.76, 0.1983], ["O", "1a", 0.7722, 0.2332, 0.211], ["O", "1a", 0.8126, 0.2851, 0.798], ["O", "1a", 0.9314, 0.5361, 0.4991]], "relaxed_in": "r²SCAN+U (U = 1.7 eV on Mn and 3 eV on W)", "starting_structure": "a calculated one from the Materials Project"}, "values": {"is_altermagnet": false, "largest_spin_moment_within_a_sphere_μB": 3.28}, "ground_state": {"method": "r²SCAN+U", "program": "dft", "energy_above_hull_meV_per_atom": 81, "magnetic_order": "antiferromagnetic"}, "notes_on_the_results": {"notes": ["In the calculated order, spins are parallel out to 5.25 Å, and opposed in all of the Mn1–Mn2 pairs at 5.29 Å and in half at 5.33 Å. An element's sites are numbered as they come in the structure. The real crystal's pattern can be another.", "It isn't an altermagnet, since a translation takes one spin's atoms to the other's, which makes the two spins' bands the same at every k-point. None of the orders that were searched is one.", "The remaining notes are on the crystal's structure and ground state.", "In rougher runs, whose k-points may differ, another magnetic order lies only 1.9 meV per Mn above the one that is given, and has a gap in r²SCAN+U that is about 0.6 eV narrower."]}}